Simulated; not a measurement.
{"material": "Ge/Hg₀.₀₆₂₅Zn₀.₉₃₇₅Se on Ge(110)", "family": "junctions between semiconductors of different families", "design": {"substrate": "Ge", "face": "110", "first": "Ge", "second": "Hg0.0625Zn0.9375Se"}, "junction": "Ge/Hg₀.₀₆₂₅Zn₀.₉₃₇₅Se on Ge(110)", "substrate": "Ge", "face": "110", "method": "VASP. Each layer is strained to the substrate's lattice and relaxed in r²SCAN+rVV10. Its band edges are HSE06's, plus the shift that spin–orbit coupling gives the valence edge in r²SCAN. A superlattice of the two, relaxed in r²SCAN, lines them up. An alloy's conduction edge is the centre of its lowest unfolded valley. Its valence edge comes from the centre of its cell's three top levels, split again by the standard three-band formula, with its parents' calculated splitting under this strain and the cell's own strength of spin–orbit coupling.", "check_against_measurements": {"summary": "Against 14 measured junctions between families, the barrier for holes missed by 0.38 eV on average and by up to 0.75. Ten have germanium or its tin alloy as one side, six of them from one laboratory, and all ten steps came out too large in size. Only two join a III–V to a II–VI, and both came out about 0.2 eV too small. The other two, with silicon and copper chloride, came out 0.6 eV too small, and silicon-rich layers were left out of these rules after that was seen. Ten were measured on (001), where the offset depends on the interface's make-up, and all were calculated on (110). Barriers for electrons missed by 0.34 on average, their changes were no better than predicting none, and the gaps weren't scored.", "properties": {"barrier for holes": {"bar": "missed, with values 0.38 eV off on average against a bar of 0.34, though its error in a change is 0.17 where predicting no change has 0.49", "least_change_taken_as_resolved": "0.65 eV"}}, "failed": {"barrier for electrons": "an error in a change of 0.34 eV, against a bar of 0.17 and 0.33 for predicting no change"}}, "limits": "The atoms are at rest and the interfaces abrupt. Each layer is taken as coherent and uniform, whether or not it could be grown so. This method's gaps are mostly too small, by up to about 0.3 eV in cubic III–V compounds, 0.5 in cubic II–VI ones and 0.9 in ZnO, so it can close a narrow gap that is really open. Real interfaces between families mix and dope each other, which is left out. Against the centre of the top levels in cells of 256 atoms, in r²SCAN without spin–orbit coupling, an alloy's valence edge was mostly within 0.04 eV, but up to 0.12 too low in alloys of very unlike anions, whose highest, partly localised level lay up to 0.18 above it. The small cell also mixes the valleys, so the conduction edge can lie 0.3 eV above the cell's lowest level, and is then uncertain by about 0.1.", "definition": "A barrier is the step in energy that a carrier meets in passing from the first layer into the second, as the mean of the superlattice's two interfaces. For electrons it is the second layer's conduction edge less the first's, and for holes the first layer's valence edge less the second's.", "barriers_eV": {"HSE06": {"electrons": -0.033, "holes": 1.412}, "HSE06 with spin–orbit coupling": {"electrons": -0.033, "holes": 1.395}}, "alignment_as_calculated": "of type II, with electrons in the second layer and holes in the first, whose edges lie 0.68 eV apart, though its smaller barrier is near enough to zero for the method's error to change the type", "first_layer": {"material": "Ge", "cell": "four atoms", "unstrained_a_by_Vegards_law_A": 5.65, "mean_strain_in_plane_percent": 0.0, "strain_along_growth_axis_percent": -0.0, "mean_tensile_stress_in_plane_GPa": -0.1, "mean_bond_lengths_A": {"Ge–Ge": 2.447}, "band_gap_eV": {"HSE06": 0.812, "HSE06 with spin–orbit coupling": 0.716}, "HSE06_valleys_above_conduction_edge_eV": {"L": [-0.0, -0.0, 0.0, 0.0], "Γ": [0.09], "Δ": [0.24, 0.24, 0.24], "X": [0.44, 0.44, 0.44]}, "r2SCAN_splitting_of_top_two_valence_bands_eV": 0.0, "structure_before_relaxing": {"cell_A": [[3.995, 0.0, 0.0], [0.0, 5.65, 0.0], [0.0, 0.0, 3.995]], "symbols": ["Ge", "Ge", "Ge", "Ge"], "positions_A": [[0.0, 0.0, 0.999], [0.0, 1.412, 2.996], [1.998, 2.825, 2.996], [1.998, 4.238, 0.999]]}, "structure_after_relaxing": {"cell_A": [[3.995, 0.0, 0.0], [0.0, 5.65, 0.0], [0.0, 0.0, 3.995]], "symbols": ["Ge", "Ge", "Ge", "Ge"], "positions_A": [[0.0, 0.0, 0.999], [0.0, 1.412, 2.996], [1.998, 2.825, 2.996], [1.998, 4.238, 0.999]]}}, "second_layer": {"material": "Hg0.0625Zn0.9375Se", "cell": "one special quasirandom structure of 32 atoms", "unstrained_a_by_Vegards_law_A": 5.679, "mean_strain_in_plane_percent": -0.51, "strain_along_growth_axis_percent": 0.35, "mean_tensile_stress_in_plane_GPa": -0.6, "mean_bond_lengths_A": {"Hg–Se": 2.616, "Zn–Se": 2.444}, "band_gap_eV": {"HSE06": 2.191, "HSE06 with spin–orbit coupling": 2.078}, "HSE06_valleys_above_conduction_edge_eV": {"Γ": [0.0], "L": [1.29, 1.29, 1.22, 1.22], "X": [1.57, 1.57, 1.52], "Δ": [1.68, 1.68, 1.62]}, "splitting_of_top_two_valence_bands_from_its_parents_under_this_strain_eV": 0.035, "small_cells_own_highest_level_above_the_valence_edge_eV": -0.001, "structure_before_relaxing": {"cell_A": [[7.99, 0.0, 0.0], [0.0, 11.3, 0.0], [0.0, 0.0, 8.056]], "symbols": ["Hg", "Se", "Zn", "Se", "Zn", "Se", "Zn", "Se", "Zn", "Se", "Zn", "Se", "Zn", "Se", "Zn", "Se", "Zn", "Se", "Zn", "Se", "Zn", "Se", "Zn", "Se", "Zn", "Se", "Zn", "Se", "Zn", "Se", "Zn", "Se"], "positions_A": [[0.0, 0.0, 1.007], [0.0, 1.412, 3.021], [1.998, 2.825, 3.021], [1.998, 4.238, 1.007], [0.0, 0.0, 5.035], [0.0, 1.412, 7.049], [1.998, 2.825, 7.049], [1.998, 4.238, 5.035], [0.0, 5.65, 1.007], [0.0, 7.062, 3.021], [1.998, 8.475, 3.021], [1.998, 9.888, 1.007], [0.0, 5.65, 5.035], [0.0, 7.062, 7.049], [1.998, 8.475, 7.049], [1.998, 9.888, 5.035], [3.995, 0.0, 1.007], [3.995, 1.412, 3.021], [5.993, 2.825, 3.021], [5.993, 4.238, 1.007], [3.995, 0.0, 5.035], [3.995, 1.412, 7.049], [5.993, 2.825, 7.049], [5.993, 4.238, 5.035], [3.995, 5.65, 1.007], [3.995, 7.062, 3.021], [5.993, 8.475, 3.021], [5.993, 9.888, 1.007], [3.995, 5.65, 5.035], [3.995, 7.062, 7.049], [5.993, 8.475, 7.049], [5.993, 9.888, 5.035]]}, "structure_after_relaxing": {"cell_A": [[7.99, 0.0, 0.0], [0.0, 11.3, 0.0], [0.0, 0.0, 8.059]], "symbols": ["Hg", "Se", "Zn", "Se", "Zn", "Se", "Zn", "Se", "Zn", "Se", "Zn", "Se", "Zn", "Se", "Zn", "Se", "Zn", "Se", "Zn", "Se", "Zn", "Se", "Zn", "Se", "Zn", "Se", "Zn", "Se", "Zn", "Se", "Zn", "Se"], "positions_A": [[0.0, 0.009, 1.007], [0.0, 1.522, 3.142], [2.026, 2.863, 3.032], [1.999, 4.241, 1.007], [0.0, -0.002, 5.037], [-0.0, 1.522, 6.932], [2.026, 2.863, 7.043], [2.01, 4.261, 5.037], [-0.0, 5.656, 1.007], [-0.0, 7.055, 3.025], [2.012, 8.445, 3.05], [2.115, 9.77, 1.007], [-0.0, 5.653, 5.037], [0.0, 7.055, 7.049], [2.012, 8.445, 7.024], [1.997, 9.883, 5.037], [3.995, 0.007, 1.007], [3.995, 1.409, 3.02], [5.965, 2.863, 3.032], [5.991, 4.241, 1.007], [3.995, 0.004, 5.037], [3.995, 1.409, 7.055], [5.965, 2.863, 7.043], [5.98, 4.261, 5.037], [3.995, 5.652, 1.007], [3.995, 7.028, 3.035], [5.978, 8.445, 3.05], [5.875, 9.77, 1.007], [3.995, 5.652, 5.037], [3.995, 7.028, 7.039], [5.978, 8.445, 7.024], [5.993, 9.883, 5.037]]}}, "superlattice_before_relaxing": {"cell_A": [[7.99, 0.0, 0.0], [0.0, 11.3, 0.0], [0.0, 0.0, 32.099]], "symbols": ["Ge", "Ge", "Ge", "Ge", "Ge", "Ge", "Ge", "Ge", "Ge", "Ge", "Ge", "Ge", "Ge", "Ge", "Ge", "Ge", "Ge", "Ge", "Ge", "Ge", "Ge", "Ge", "Ge", "Ge", "Ge", "Ge", "Ge", "Ge", "Ge", "Ge", "Ge", "Ge", "Ge", "Ge", "Ge", "Ge", "Ge", "Ge", "Ge", "Ge", "Ge", "Ge", "Ge", "Ge", "Ge", "Ge", "Ge", "Ge", "Ge", "Ge", "Ge", "Ge", "Ge", "Ge", "Ge", "Ge", "Ge", "Ge", "Ge", "Ge", "Ge", "Ge", "Ge", "Ge", "Hg", "Se", "Zn", "Se", "Zn", "Se", "Zn", "Se", "Zn", "Se", "Zn", "Se", "Zn", "Se", "Zn", "Se", "Zn", "Se", "Zn", "Se", "Zn", "Se", "Zn", "Se", "Zn", "Se", "Zn", "Se", "Zn", "Se", "Zn", "Se", "Hg", "Se", "Zn", "Se", "Zn", "Se", "Zn", "Se", "Zn", "Se", "Zn", "Se", "Zn", "Se", "Zn", "Se", "Zn", "Se", "Zn", "Se", "Zn", "Se", "Zn", "Se", "Zn", "Se", "Zn", "Se", "Zn", "Se", "Zn", "Se"], "positions_A": [[7.99, 0.0, 0.999], [7.99, 1.412, 2.996], [1.998, 2.825, 2.996], [1.998, 4.238, 0.999], [7.99, 0.0, 4.994], [7.99, 1.412, 6.992], [1.998, 2.825, 6.992], [1.998, 4.238, 4.994], [7.99, 0.0, 8.989], [7.99, 1.412, 10.987], [1.998, 2.825, 10.987], [1.998, 4.238, 8.989], [7.99, 0.0, 12.984], [7.99, 1.412, 14.982], [1.998, 2.825, 14.982], [1.998, 4.238, 12.984], [7.99, 5.65, 0.999], [7.99, 7.062, 2.996], [1.998, 8.475, 2.996], [1.998, 9.888, 0.999], [7.99, 5.65, 4.994], [7.99, 7.062, 6.992], [1.998, 8.475, 6.992], [1.998, 9.888, 4.994], [7.99, 5.65, 8.989], [7.99, 7.062, 10.987], [1.998, 8.475, 10.987], [1.998, 9.888, 8.989], [7.99, 5.65, 12.984], [7.99, 7.062, 14.982], [1.998, 8.475, 14.982], [1.998, 9.888, 12.984], [3.995, 0.0, 0.999], [3.995, 1.412, 2.996], [5.993, 2.825, 2.996], [5.993, 4.238, 0.999], [3.995, 0.0, 4.994], [3.995, 1.412, 6.992], [5.993, 2.825, 6.992], [5.993, 4.238, 4.994], [3.995, 0.0, 8.989], [3.995, 1.412, 10.987], [5.993, 2.825, 10.987], [5.993, 4.238, 8.989], [3.995, 0.0, 12.984], [3.995, 1.412, 14.982], [5.993, 2.825, 14.982], [5.993, 4.238, 12.984], [3.995, 5.65, 0.999], [3.995, 7.062, 2.996], [5.993, 8.475, 2.996], [5.993, 9.888, 0.999], [3.995, 5.65, 4.994], [3.995, 7.062, 6.992], [5.993, 8.475, 6.992], [5.993, 9.888, 4.994], [3.995, 5.65, 8.989], [3.995, 7.062, 10.987], [5.993, 8.475, 10.987], [5.993, 9.888, 8.989], [3.995, 5.65, 12.984], [3.995, 7.062, 14.982], [5.993, 8.475, 14.982], [5.993, 9.888, 12.984], [0.0, 0.009, 16.988], [0.0, 1.522, 19.123], [2.026, 2.863, 19.012], [1.999, 4.241, 16.988], [0.0, 11.298, 21.018], [0.0, 1.522, 22.913], [2.026, 2.863, 23.023], [2.01, 4.261, 21.018], [0.0, 5.656, 16.988], [0.0, 7.055, 19.006], [2.012, 8.445, 19.031], [2.115, 9.77, 16.988], [7.99, 5.653, 21.018], [0.0, 7.055, 23.029], [2.012, 8.445, 23.005], [1.997, 9.883, 21.018], [3.995, 0.007, 16.988], [3.995, 1.409, 19.0], [5.965, 2.863, 19.012], [5.991, 4.241, 16.988], [3.995, 0.004, 21.018], [3.995, 1.409, 23.035], [5.965, 2.863, 23.023], [5.98, 4.261, 21.018], [3.995, 5.652, 16.988], [3.995, 7.028, 19.016], [5.978, 8.445, 19.031], [5.875, 9.77, 16.988], [3.995, 5.652, 21.018], [3.995, 7.028, 23.019], [5.978, 8.445, 23.005], [5.993, 9.883, 21.018], [0.0, 0.009, 25.047], [0.0, 1.522, 27.182], [2.026, 2.863, 27.072], [1.999, 4.241, 25.047], [0.0, 11.298, 29.077], [0.0, 1.522, 30.972], [2.026, 2.863, 31.083], [2.01, 4.261, 29.077], [0.0, 5.656, 25.047], [0.0, 7.055, 27.065], [2.012, 8.445, 27.09], [2.115, 9.77, 25.047], [7.99, 5.653, 29.077], [0.0, 7.055, 31.089], [2.012, 8.445, 31.064], [1.997, 9.883, 29.077], [3.995, 0.007, 25.047], [3.995, 1.409, 27.059], [5.965, 2.863, 27.072], [5.991, 4.241, 25.047], [3.995, 0.004, 29.077], [3.995, 1.409, 31.095], [5.965, 2.863, 31.083], [5.98, 4.261, 29.077], [3.995, 5.652, 25.047], [3.995, 7.028, 27.075], [5.978, 8.445, 27.09], [5.875, 9.77, 25.047], [3.995, 5.652, 29.077], [3.995, 7.028, 31.079], [5.978, 8.445, 31.064], [5.993, 9.883, 29.077]]}, "superlattice_after_relaxing": {"cell_A": [[7.99, 0.0, 0.0], [0.0, 11.3, 0.0], [0.0, 0.0, 32.099]], "symbols": ["Ge", "Ge", "Ge", "Ge", "Ge", "Ge", "Ge", "Ge", "Ge", "Ge", "Ge", "Ge", "Ge", "Ge", "Ge", "Ge", "Ge", "Ge", "Ge", "Ge", "Ge", "Ge", "Ge", "Ge", "Ge", "Ge", "Ge", "Ge", "Ge", "Ge", "Ge", "Ge", "Ge", "Ge", "Ge", "Ge", "Ge", "Ge", "Ge", "Ge", "Ge", "Ge", "Ge", "Ge", "Ge", "Ge", "Ge", "Ge", "Ge", "Ge", "Ge", "Ge", "Ge", "Ge", "Ge", "Ge", "Ge", "Ge", "Ge", "Ge", "Ge", "Ge", "Ge", "Ge", "Hg", "Se", "Zn", "Se", "Zn", "Se", "Zn", "Se", "Zn", "Se", "Zn", "Se", "Zn", "Se", "Zn", "Se", "Zn", "Se", "Zn", "Se", "Zn", "Se", "Zn", "Se", "Zn", "Se", "Zn", "Se", "Zn", "Se", "Zn", "Se", "Hg", "Se", "Zn", "Se", "Zn", "Se", "Zn", "Se", "Zn", "Se", "Zn", "Se", "Zn", "Se", "Zn", "Se", "Zn", "Se", "Zn", "Se", "Zn", "Se", "Zn", "Se", "Zn", "Se", "Zn", "Se", "Zn", "Se", "Zn", "Se"], "positions_A": [[7.991, 0.035, 1.102], [7.991, 1.596, 2.983], [1.998, 3.004, 2.994], [1.999, 4.288, 0.921], [7.99, 0.156, 4.964], [7.99, 1.579, 6.95], [1.999, 2.987, 6.991], [1.998, 4.396, 4.997], [7.99, 0.161, 8.931], [7.99, 1.562, 10.92], [1.995, 2.977, 10.985], [1.998, 4.399, 8.99], [7.99, 0.156, 12.905], [7.99, 1.63, 14.827], [2.055, 2.917, 14.868], [2.012, 4.442, 12.955], [7.991, 5.683, 1.081], [7.991, 7.24, 2.977], [1.999, 8.649, 2.994], [1.995, 9.941, 0.928], [7.99, 5.807, 4.969], [7.99, 7.221, 6.97], [1.998, 8.632, 6.993], [1.998, 10.043, 4.997], [7.99, 5.812, 8.97], [7.99, 7.225, 10.968], [1.992, 8.646, 10.992], [1.995, 10.051, 8.986], [7.99, 5.835, 12.977], [7.99, 7.107, 15.059], [2.011, 8.484, 14.9], [2.006, 10.057, 13.006], [3.996, 0.032, 1.084], [3.995, 1.593, 2.976], [5.993, 3.004, 2.994], [5.992, 4.288, 0.922], [3.995, 0.156, 4.967], [3.995, 1.573, 6.967], [5.992, 2.987, 6.991], [5.992, 4.396, 4.997], [3.995, 0.16, 8.965], [3.995, 1.567, 10.964], [5.994, 2.977, 10.985], [5.992, 4.399, 8.99], [3.995, 0.181, 12.976], [3.995, 1.444, 15.068], [5.935, 2.917, 14.868], [5.978, 4.442, 12.955], [3.996, 5.683, 1.088], [3.995, 7.239, 2.98], [5.992, 8.649, 2.994], [5.996, 9.941, 0.928], [3.995, 5.806, 4.967], [3.995, 7.22, 6.963], [5.992, 8.632, 6.993], [5.993, 10.043, 4.997], [3.995, 5.813, 8.961], [3.995, 7.248, 10.937], [5.998, 8.646, 10.992], [5.995, 10.051, 8.986], [3.995, 5.853, 12.924], [3.995, 7.074, 15.024], [5.978, 8.484, 14.9], [5.984, 10.057, 13.006], [-0.0, 0.118, 16.769], [-0.0, 1.319, 19.163], [2.012, 2.66, 19.048], [1.995, 4.133, 17.035], [-0.0, 11.122, 21.06], [-0.0, 1.348, 22.953], [2.022, 2.697, 23.016], [2.009, 4.102, 21.023], [-0.001, 5.63, 16.945], [-0.0, 6.888, 19.063], [2.011, 8.269, 19.051], [2.075, 9.697, 17.048], [7.99, 5.492, 21.063], [-0.0, 6.897, 23.062], [2.015, 8.284, 23.014], [2.0, 9.716, 21.03], [3.995, -0.05, 16.954], [3.995, 1.239, 19.057], [5.978, 2.66, 19.048], [5.994, 4.133, 17.035], [3.995, -0.162, 21.06], [3.995, 1.25, 23.06], [5.968, 2.697, 23.016], [5.981, 4.102, 21.023], [3.995, 5.625, 16.935], [3.995, 6.864, 19.061], [5.979, 8.269, 19.051], [5.914, 9.697, 17.048], [3.995, 5.491, 21.058], [3.995, 6.863, 23.056], [5.975, 8.284, 23.014], [5.989, 9.716, 21.03], [0.0, -0.135, 25.113], [0.0, 1.376, 27.254], [2.026, 2.711, 27.072], [1.996, 4.071, 25.045], [0.001, 11.117, 29.118], [0.001, 1.312, 31.084], [2.0, 2.795, 31.153], [2.005, 4.097, 29.072], [0.0, 5.49, 25.068], [0.0, 6.893, 27.078], [2.017, 8.275, 27.071], [2.114, 9.616, 25.049], [7.991, 5.483, 29.079], [0.001, 6.977, 31.055], [1.996, 8.466, 31.148], [2.0, 9.723, 29.033], [3.995, -0.149, 25.068], [3.995, 1.262, 27.07], [5.964, 2.711, 27.072], [5.995, 4.071, 25.045], [3.996, -0.173, 29.057], [3.996, 1.311, 31.046], [5.992, 2.795, 31.153], [5.986, 4.097, 29.072], [3.995, 5.478, 25.075], [3.996, 6.853, 27.102], [5.974, 8.275, 27.071], [5.877, 9.616, 25.049], [3.996, 5.483, 29.113], [3.996, 6.987, 31.071], [5.995, 8.466, 31.148], [5.992, 9.723, 29.033]]}, "run_times": ["r²SCAN+rVV10 relaxation of a strained layer in VASP, 2 runs (4 to 32 atoms): 65 to 1,408 s each on 16 vCPUs (AMD EPYC, Intel Xeon).", "r²SCAN and HSE06 levels of a strained layer in VASP, 2 runs (4 to 32 atoms): 246 to 1,482 s each on 16 vCPUs (Intel Xeon).", "r²SCAN levels of a strained layer, without and with spin–orbit coupling, in VASP, 2 runs (4 to 32 atoms): 62 to 485 s each on 16 vCPUs (AMD EPYC, Intel Xeon).", "r²SCAN relaxation of the superlattice in VASP (128 atoms): 3,609 s on 60 vCPUs (AMD EPYC)."]}